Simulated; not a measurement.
{"formula": "Sr3Al2TiO9", "space_group": "P-3m1", "property": "magnetocrystalline anisotropy and orbital moments", "method": {"name": "r²SCAN with spin–orbit coupling, by second variation with a local stand-in for r²SCAN's exchange–correlation kernel in the spins' response", "program": "dft", "known_error": "On 20 ferromagnetic metals in our tests, given their measured structures and orders, it had the measured easy direction for 15 and the anisotropy constant within a factor of two for 10, but another order can reverse its sign."}, "notes": ["These values belong to the calculated collinear order, which may well not be the real one, and another order would have others.", "The finest k-mesh has 2,304 points, with 101 empty bands and a smearing of 0.1 eV.", "An element's sites are numbered as they come in the structure.", "The remaining notes are on the crystal's structure and ground state.", "r²SCAN can give a metal moments that are too large, or that the real one lacks, and can choose the wrong order."], "caution": "The crystal's structure or ground state is in some doubt; see the notes after the results.", "structure": {"cell": {"a": 5.424, "c": 6.646}, "sites": [["Sr", "1a", 0, 0, 0], ["Sr", "2d", "1/3", "2/3", 0.3325], ["Al", "2d", "1/3", "2/3", 0.8362], ["Ti", "1b", 0, 0, 0.5], ["O", "3e", 0.5, 0, 0], ["O", "6i", 0.1691, 0.8309, 0.6701]], "relaxed_in": "r²SCAN", "starting_structure": "a calculated one from the Alexandria database"}, "values": {"anisotropy_constant_MJ_per_m3": null}, "ground_state": {"method": "r²SCAN", "program": "dft", "energy_above_hull_meV_per_atom": 59, "magnetic_order": "ferromagnetic", "kind_of_order_is_decided_in_this_method": false}, "notes_on_the_results": {"notes": ["None of the figures below is given as a value, since it is an oxide or a halide that comes out as a metal, which is often false and then spoils the anisotropy.", "Spin–orbit coupling is added to the collinear state by second variation. In r²SCAN the spin moments within atomic spheres are Ti −0.05, O1 0.30, O2 0.17 μB. The net spin moment gives μ₀M = 0.13 T.", "The spins come out lying in the plane at right angles to c. Along c they cost 0.0014 meV per magnetic atom more, so K = −0.0116 MJ/m³, to within about 0.0021 from the k-points and their smearing.", "Orbital moments within atomic spheres, in second variation, with the spins along c and then along a, and positive where parallel to the atom's spin: O1 0.003 and 0.003 μB.", "The remaining notes are on the crystal's structure and ground state.", "The magnetic order is undecided, since the lowest states are too close to rank with confidence.", "The ground state's Fermi level lies about 0.7 eV below a gap of about 3.1 eV, with 2 holes between them for every 15 atoms. The crystal's carriers and moments are those of holes in its anions' p bands. A functional without exact exchange spreads such holes too far, and so can a hybrid on the same symmetric structure. A real crystal would probably trap them, on single anions or in bonds between two, and not be a magnetic metal."]}, "run_times": {"this_property": ["r²SCAN single point with force-theorem magnetic anisotropy, 2 runs (15 atoms, 288 k-points, spin-polarised): 33 s and 74 s (2,304-point k-mesh for the non-self-consistent bands) on 16 vCPUs (AMD EPYC).", "pymatgen, Ewald sums of magnetic dipoles: 1 s on 4 vCPUs (AMD EPYC).", "Together these used 29 vCPU-minutes."]}}